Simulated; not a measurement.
{"formula": "ZrPt", "space_group": "Cmcm", "property": "relaxed structure and ground state", "method": {"name": "r²SCAN+rVV10", "program": "dft", "spin_orbit_shift_from": {"band gap": "r²SCAN+rVV10+SOC", "formation energy": "r²SCAN+rVV10+SOC"}, "in_general": "The crystal is relaxed with density functional theory in a plane-wave PAW code, using r²SCAN+rVV10, with spin. That is r²SCAN, a meta-GGA functional, with the nonlocal rVV10 term for dispersion forces. DFT starts from a learned potential's guess (PET-MAD or PET-OMat) where that lies near the starting structure, and from the starting structure too where the guess goes far. A few collinear magnetic orders are tried wherever a moment survives, and the relaxation keeps the starting symmetry unless such an order lowers it. All this is at 0 K, for perfectly ordered crystals, without zero-point energy, spin–orbit coupling or a Hubbard U."}, "structure": {"cell": {"a": 3.422, "b": 10.366, "c": 4.274}, "sites": [["Zr", "4c", 0, 0.1412, 0.25], ["Pt", "4c", 0, 0.4079, 0.25]], "relaxed_in": "r²SCAN+rVV10", "starting_structure": "a calculated one from the Materials Project", "before_relaxation": {"space_group": "Cmcm", "cell": {"a": 3.433, "b": 10.407, "c": 4.282}, "sites": [["Zr", "4c", 0, 0.1413, 0.25], ["Pt", "4c", 0, 0.4077, 0.25]]}}, "values": {"volume_Å3_per_atom": 18.95, "density_g_per_cm3": 12.54, "formation_energy_eV_per_atom": -1.188, "cohesive_energy_eV_per_atom": 7.24, "band_gap_eV": 0.0, "formation_energy_with_spin_orbit_eV_per_atom": -1.18, "band_gap_with_spin_orbit_eV": 0.0, "magnetic_order": "none"}, "notes_on_the_results": {"notes": ["Relaxed ZrPt: space group Cmcm, 4 atoms in the primitive cell, 18.95 Å³ per atom, 12.54 g/cm³", "Neighbours: Zr has 7 Pt (1 at 2.76, 4 at 2.78 and 2 at 2.96 Å) and 8 Zr (2 at 3.42, 4 at 3.55 and 2 at 3.62 Å). Pt has 7 Zr (1 at 2.76, 4 at 2.78 and 2 at 2.96 Å) and 2 Pt at 2.87 Å.", "Formation energy: −1.188 eV per atom, from ω-Zr (space group P6/mmm, lower in r²SCAN+rVV10 than its usual form) and fcc Pt (space group Fm-3m).", "Cohesive energy: 7.24 eV per atom, from free atoms. The elements' own are Zr 5.98, Pt 6.12. The calculated values leave out spin–orbit coupling, which lowers the cohesive energy of this crystal by 0.33 eV per atom, to 6.91. That estimate combines the change in its formation energy with those in the elements' own cohesive energies.", "Magnetism: no moments. No lower state came from starting with parallel spins.", "Band gap (r²SCAN+rVV10): none, so it is a metal. The density of states at the Fermi level, averaged over about 0.1 eV, is 0.37 per eV per atom.", "In r²SCAN+rVV10 it is a metal with spin–orbit coupling and without it. The coupling hardly changes the density of states at the Fermi level.", "In r²SCAN+rVV10 the coupling raises the formation energy by 0.008 eV per atom, to −1.180."]}, "run_times": {"this_calculation": ["r²SCAN+rVV10 single point, 4 runs (4 atoms): from 6 s (144 k-points, spin-polarised) to 22 s (420 k-points, spin-polarised, light settings) on 4 vCPUs, summing to 42 s.", "r²SCAN+rVV10 relaxation, 2 runs (4 atoms): 12 s (480 k-points, 6 steps) and 41 s (3,000 k-points, 8 steps) on 4 vCPUs (Intel Xeon 6975P-C).", "r²SCAN+rVV10 single point with band energies (4 atoms, 576 k-points, bands at 446 k-points): 13 s on 4 vCPUs (Intel Xeon 6975P-C).", "r²SCAN+rVV10 single point with density of states (4 atoms, 1,944 k-points): 9 s on 16 vCPUs (AMD EPYC).", "r²SCAN+rVV10+SOC single point with density of states (4 atoms, 1,944 k-points): 21 s on 16 vCPUs (AMD EPYC).", "Together these used 15 vCPU-minutes."]}}